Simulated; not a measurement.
{"formula": "SrTiO3", "space_group": "Pm-3m", "property": "point defect", "of": {"defect": "Cu on Sr's site"}, "method": {"name": "r²SCAN supercell at one k-point, searched from several starting structures in PBEsol, corrected for its size, and set against HSE06's band edges, with the energies of the states that are stable or nearly so from a larger supercell of 130 atoms", "program": "VASP 6.6.1, with our DFT code for the band edges and the permittivity, and pydefect 0.10.1 for the correction", "known_error": "Twenty-nine levels of Ti to Cu, nearly all in tetrahedral semiconductors, were 0.2 eV from measured ones on average, but both in gaps of over 3.5 eV were 0.8 too high; formation energies were 0.5 eV off for Schottky and Frenkel pairs, nearly all in halides, and a like calculation of neutral oxygen vacancies was 0.8 eV off; those tests had no larger supercell. This method failed a later check on 3d metals on a host atom's site, though it would have passed without the cases in Ge. It missed 8 of 35 measured levels, and we allowed at most a fifth. With each missed one put at a band edge, it was off by 19% of the gap on average, and a guess of mid-gap by 23%. That leaves out 10 more, which it hadn't been run for. Of the 19 in hosts other than Ge it missed 1, and was off by 10%, against that guess's 24%."}, "notes": ["Charges from +1 to −3 were calculated, in a supercell of 60 atoms whose images lie 9.6 Å apart. There, at one mean-value k-point, away from Γ, VASP relaxed 17 defect structures with PBEsol, and then, with r²SCAN, the best at each charge that the defect held. A relaxation stops, often at its first step in the second functional, once it is predicted to gain under 4 meV more in the first or 8 meV in the second, and that gain is counted. One that runs out of steps may have up to 50 meV left. The size correction (after Kumagai and Oba) uses a static permittivity taken as over 200. In our DFT code's perturbation theory with r²SCAN a polar vibration is imaginary, at 87i cm⁻¹, so the crystal has no static permittivity of its own, and that vibration is taken as real and very soft.", "Where Cu has a partly filled d or f shell, its levels are less sure, since r²SCAN misplaces such a shell.", "Each charge's spin was chosen at a k-point that splits degenerate levels, and in PBEsol unless another came close there, so a higher one may be the true one. Only the nearest neighbours are listed, so longer bonds may be left out. In such a compound of Ti, HSE06's gap may be too wide as well as too narrow, and the levels' depths err with it. The edges' error also passes into the formation energies of charged states, and of those with a shallow or localised carrier.", "The remaining notes are on the crystal's structure and ground state.", "The gap in r²SCAN is typically 20 to 30% too narrow, by our tests."], "caution": "Some of these results are doubtful; see the notes after them.", "values": {"host_band_gap_eV": 3.34, "stable_charges": [1, 0, -1], "transition_levels": [{"charges": "+1/0", "above_valence_band_eV": 1.35, "below_conduction_band_eV": 1.99}, {"charges": "0/-1", "above_valence_band_eV": 2.29, "below_conduction_band_eV": 1.04}], "formation_energy_with_fermi_level_at_valence_band_top_eV": {"+1": -0.05, "0": 1.3, "-1": 3.59}, "formation_energy_with_fermi_level_in_mid_gap_eV": 1.3, "growth_for_these_energies": {"favours_the_defect": "most", "chemical_potentials_from_elements_at_0_K_eV": {"Cu": 0.0, "Sr": -5.75}, "in_equilibrium_with": ["solid CuO from the Materials Project", "solid TiO₂ from the Materials Project"]}, "unpaired_electrons": {"+1": 0, "0": 1, "-1": 0}, "capture_of_a_carrier": {"charge_before": 1, "captures": "electron", "zero_phonon_line_eV": 1.99, "relaxation_energy_eV": 1.04, "mean_phonon_energy_meV": 73, "huang_rhys_factor": 14.3, "classical_barrier_to_nonradiative_capture_eV": 0.21, "emission_peak_if_radiative_eV": 0.95, "emission_width_at_300_K_eV": 0.69}}, "structure": {"cell": {"a": 3.907}, "sites": [["Sr", "1a", 0, 0, 0], ["Ti", "1b", 0.5, 0.5, 0.5], ["O", "3c", 0, 0.5, 0.5]], "relaxed_in": "r²SCAN", "starting_structure": "a measured one from the Crystallography Open Database"}, "ground_state": {"method": "r²SCAN", "program": "our DFT code", "energy_above_hull_meV_per_atom": 0, "magnetic_order": "none"}, "notes_on_the_results": {"notes": ["The perfect crystal gains by a distortion that a defect or a carrier set off in another calculation, so it is probably unstable at 0 K, and these numbers are for the undistorted form.", "Aligned by the mean electrostatic potential, HSE06's valence-band top lies 0.70 eV below r²SCAN's, and its conduction-band bottom 0.40 eV above r²SCAN's, whose gap is 2.24 eV with the supercell's settings. Unless it is said below, a deep level stays put while those edges move, so its depth changes by that edge's shift.", "With r²SCAN, VASP also relaxed the states that are stable or nearly so in a larger supercell, of 130 atoms whose images lie 12.4 Å apart, and corrected them likewise. That changed their energies by −0.16 eV at +1, −0.04 eV at 0 and −0.04 eV at −1. The results include those changes, while the structures, the relaxation that follows a capture and any other state's energy are the first cell's. Counting from the valence-band top, the first cell alone gave (+1/0) at 1.23 eV; (0/−1) at 2.29 eV. A still larger cell might move (+1/0) by up to as much again, either way.", "At a charge of −1, it has 4 O at 1.98 to 2.53 Å, where Sr had 12 O at 2.76 Å (of which 8 O are now 2.98 to 3.62 Å away), and lies 0.9 Å off the site. At a charge of 0, with one unpaired electron and 57% of the atoms' spin on one Cu, it has 4 O at 1.96 Å, where Sr had 12 O at 2.76 Å (of which 8 O are now 3.17 to 3.88 Å away), and lies 1.3 Å off the site. At a charge of +1, it has 4 O at 1.84 Å, where Sr had 12 O at 2.76 Å (of which 8 O are now 3.24 to 3.96 Å away), and lies 1.4 Å off the site.", "At a charge of +1 the defect can capture an electron from the conduction-band bottom, which frees 1.99 eV. The atoms then move, by 1.6 amu^½ Å in mass-weighted distance, and give 1.04 eV to phonons, so the emission peaks at 0.95 eV. Of that relaxation, 0.38 eV is the correction for the cell's size, mostly for the ions' polarisation beyond it. The motion and its forces are only those within the cell. By the forces that set off that motion, the phonons' mean energy is 73 meV, and so the Huang–Rhys factor is 14. That makes the band 0.65 eV wide at half its height in the cold, and 0.69 eV at 300 K. The two states' parabolas cross 0.21 eV up, which is the classical barrier to capture without light. Any error in HSE06's gap passes into these energies. Stiff modes rule the phonons' mean energy, so the Huang–Rhys factor is a lower bound. This isn't the light of a transition within Cu's own d or f shells, which wasn't calculated. In our tests in GaN, this method's emission peaks were 0.15 to 0.9 eV too low.", "O₂ is taken as no richer than at 1000 K and 1 bar, and all else is at 0 K. With the Fermi level less than 0.05 eV above the valence-band top its energy is below zero, so it would form until it had pushed the Fermi level back.", "The functionals r²SCAN, HSE06 and DD-RSH-CAM agree that this defect can turn positive (a donor level) or negative (an acceptor level), and that it is stable at a charge of +1, 0 and −1. A level counts here however deep it is, and needn't dope the crystal. Of the levels that can be compared, (+1/0) differs most: r²SCAN, HSE06 and DD-RSH-CAM put it 40%, 28% and 14% of the way up their gaps, and differ by 26% of the gap. These results aren't independent: each hybrid starts from r²SCAN's structures and spins and tries no other charge, and r²SCAN takes HSE06's band edges.", "Across a series of dopants on Sr's site in this crystal, r²SCAN, HSE06 and DD-RSH-CAM mostly agree on the trend of the levels that all three give as values. Among 10 dopants, 25 pairs of those levels have the same charges and lie at least 5% of the gap apart in some functional, and all three put 23 of these pairs in the same order. That leaves out any level that one of them doesn't settle, on which they may agree less. On whether a dopant can turn positive, negative, both or neither anywhere in the gap, they agree for 6 of the 7 whose stable charges all three give."]}, "run_times": {"this_property": ["Our DFT code, r²SCAN single point (5 atoms, 128 k-points): 6 s on 4 vCPUs (Intel Xeon Platinum 8259CL).", "Our DFT code, HSE06 single point (5 atoms, 128 k-points): 5 s on 16 vCPUs (AMD EPYC).", "Our DFT code, r²SCAN single point with band energies (5 atoms, 500 k-points, bands at 4 k-points): 4 s on 4 vCPUs (AMD EPYC).", "Our DFT code, r²SCAN DFPT Γ-point phonons, permittivity and Born charges with their ground state (5 atoms, 256 k-points, further k-points of its own for the field's response): 16 s on 4 vCPUs (Intel Xeon 6975P-C).", "pydefect, finite-size charge corrections, 19 runs: 2 to 3 s each on 4 vCPUs, summing to 40 s.", "Its runs, timed or not, include those on the perfect crystal, and any on an element, but not those behind its hull of competing phases."]}}